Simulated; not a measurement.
{"step": "MoOCl3* → MoOCl2* + Cl*", "covered_by": "O*, 12 in the cell, or 10.7 a nm²", "face": "Mo(110)", "about": "Part of a network of reactions for the thermal atomic layer deposition of Mo on itself. The slab was cut from the crystal at rev-vdW-DF2's lattice (a = 3.149 Å), and is 6.7 Å thick, with its lowest 50% of atoms held. In rev-vdW-DF2's tests of this slab with Cl, CO and an adatom, a finer k-mesh than the energies' moved an energy of adsorption by up to 0.03 eV (1.5%), a wider cell (where the site was the same) by 0.02 eV (0.8%), and more held layers by 0.02 eV (0.9%), where the percentages are of those energies' mean size. ", "method": "Plane-wave PAW DFT in our DFT code. rev-vdW-DF2 made the structures and vibrations, from starts that learned potentials proposed, and r²SCAN+rVV10, optB88-vdW and RPBE are single points on those structures. optB88-vdW is close kin to rev-vdW-DF2, so their agreement shows little. RPBE has no dispersion, so it binds large fragments too weakly, to the slab and to each other. A star marks what is adsorbed. Energies are electronic, with no zero-point energy unless they say so. PET-MAD ran with D3 dispersion. The slab is Mo64, with its lowest 32 atoms held, in a cell of 1.12 nm² by 22.5 Å, with a dipole correction. Its k-mesh is 2×2 shifted for structures and 3×3 for energies, which are extrapolated from a Gaussian smearing of 0.2 eV. Each energy had a search for lower electronic states. rev-vdW-DF2's also tested for a magnet, and the other methods have spin only where it found one. In a bond or a structure the slab's atoms are marked (s) and the layer's (l), and z is from the slab's highest atom under the layer alone. Atoms count as bonded within 1.22 times the sum of their covalent radii plus 0.1 Å, and hollows of different stacking aren't told apart. Wavenumbers are with the slab held still, so by the reduced mass the stretch of a bond to one of its atoms is too low, by up to about half where that atom is much the lighter. The layer is held still too, so the stretch of a heavy atom's bond to one of its light atoms can be several times too low. The layer's copies are spectators, and whatever the equation names is added to them. Every structure has that same count, which stay whole on the slab but are arranged anew, and its energy is taken against the layer alone, as its own search arranged it, which needn't be the lowest way. What is added can squeeze the spectators into the rest of a small cell, which can cost more than on a wide face at this coverage. Only a metal atom that is added, bare or in a complex, may bond to spectators, and not if one of its ligands is their like. Any other bond to one counts as another species, and so as another step. Whether such a layer would form, or last at a process's temperature, isn't tested here. Each reactant and product is at its lowest found, in a cell of its own with the whole layer. But MoOCl3* was sought by landing the free molecule, so a lower form may lie behind a barrier. A path may pass through such a form, and the values still count from the given one.", "the_layer_alone_in_rev-vdW-DF2": {"copies_by_their_bonds": {"O to 3 Mo": 11, "O to 4 Mo": 1}}, "search": "The learned potential PET-MAD began 18 scans and 40 guesses with the bonds half made, tried tops in 96 further arrangements of the spectators, and refined the lowest. DFT tried 2 of its lowest paths, and a lower one may exist. Moves between sites, of the spectators too, are taken to be faster than the step.", "known_errors": ["Against 15 barriers of small molecules on Ru, Rh, Ir and NiAl, derived from measurements (three are those of functionals that match molecular beams, one of them RPBE), the mean absolute error was 0.41 eV (46% of the mean size) in rev-vdW-DF2, 0.50 (55%) in r²SCAN+rVV10, 0.35 (39%) in optB88-vdW and 0.16 (18%) in RPBE. On average rev-vdW-DF2 put the 7 from the gas 0.56 eV (77%) too low, the 5 splittings on the surface 0.29 eV (31%) too low and the 3 recombinations 0.28 eV (22%) too high. In rev-vdW-DF2, 29 differences between them of over 0.2 eV (0.87 on average) were 58% off, and 86% had the right sign. So rev-vdW-DF2 missed our pass mark (0.2 eV and 25%, with differences under 50% off and 85% right in sign). RPBE met it. Trends between faces are barely tested. No measured case had a halogen, a precursor or a large ligand, or was on Mo or a silicide.", "In all 26 whole reactions that were checked against tabulated enthalpies (of metal halides, carbonyls and RuO₄), all four methods put the way from the gaseous precursor to the film too far uphill, by a mean 1.6 to 1.9 eV a molecule (47% to 57% of the mean size). Their spread doesn't show this error, and how it's shared among the steps is unknown.", "That check is of clean faces. Among spectators only two values were checked, water's binding among O on Ru and CO's barrier to burning among O on Rh (with 0.44 of a layer, against the measured 0.5), and the mean absolute error was 0.18 eV (20% of the mean size) in rev-vdW-DF2, 0.33 (37%) in r²SCAN+rVV10, 0.18 (21%) in optB88-vdW and 0.27 (30%) in RPBE. These are too few for a pass.", "A lower arrangement may exist. A fragment that is no step's reactant has seldom had such a start.", "Of 161 random states and tops on covered faces, a search twice as long from another seed found one lower by over 0.1 eV for 29 (18%), by 1.12 eV at most, and only a higher one for 25. It found one for 1 of the 2 that had none.", "In 14 random cases with no spin in the narrower cells, VASP's r²SCAN+rVV10 gave the saddles' heights over their two ends within 0.008 eV of this program's on average (1.0% of their mean size), and 0.04 eV at worst."], "outcome": "The top is a saddle that was converged on DFT's forces, with a negative curvature along its mode. DFT relaxations from its two sides gave the structures before and after it. Those could stop at 0.05 eV/Å, so either may be a shelf and no true minimum.", "top_above_the_reactants_eV": {"covered": {"rev-vdW-DF2": 0.39, "r²SCAN+rVV10": 0.48, "optB88-vdW": 0.33, "RPBE": 0.19, "range": "0.29 eV, 83% of their mean size (0.15 eV without RPBE)"}, "clean": {"rev-vdW-DF2": 0.2, "r²SCAN+rVV10": 0.24, "optB88-vdW": 0.18, "RPBE": 0.17}}, "top_above_the_free_molecule_eV": {"covered": {"rev-vdW-DF2": -2.78, "r²SCAN+rVV10": -3.06, "optB88-vdW": -2.69, "RPBE": -0.6, "range": "2.46 eV, 108% of their mean size (0.37 eV without RPBE)", "signs": "agree"}, "clean": {"rev-vdW-DF2": -5.16, "r²SCAN+rVV10": -5.58, "optB88-vdW": -5.1, "RPBE": -3.01}}, "rise_of_the_top_from_the_clean_face_eV": {"rev-vdW-DF2": 2.38, "r²SCAN+rVV10": 2.51, "optB88-vdW": 2.42, "RPBE": 2.4, "range": "0.13 eV, 5% of their mean size (0.13 eV without RPBE)", "signs": "agree"}, "entrance": "PET-MAD pressed the molecule through the layer onto the slab and lifted it off in several ways, and DFT relaxed only the highest point of the lowest one or two, with the height of its centre held and springs that keep its bonds from stretching far, which can raise it. A point whose layer then moved by over 0.8 Å is passed over, so the easiest way in may be lower. It lay 2.7 Å from the slab, and at -0.32 eV against the free molecule in rev-vdW-DF2. So no clear barrier over the gas was seen, but the potential may hide one further in. In rev-vdW-DF2 it takes 0.6 eV/Å to hold it there, so it's on a steep slope, and the top lies elsewhere.", "rates": {"about": "By transition-state theory, at kT/h over the highest in free energy of the top and the two sides, with no tunnelling, diffusion or count of equivalent paths. Where two fragments meet, a constant is per site, and is to be multiplied by both coverages. The adsorbate's atoms vibrate harmonically on a rigid slab, with imaginary modes and those under 50 cm⁻¹ raised to that, which understates the entropy of what is loosely bound. They leave out the layer's own vibrations and the entropy of its arrangements. The products apart have no energy here, so no rise to them is counted.", "°C": [200, 300, 400], "forward": {"rev-vdW-DF2_zero_point_change_to_the_top_eV": -0.01, "rev-vdW-DF2_prefactor_over_the_top_at_300_°C_per_s": "6.2e+12", "log10_rate_constant_per_s": {"rev-vdW-DF2": [8.7, 9.4, 9.9], "r²SCAN+rVV10": [7.7, 8.6, 9.3], "optB88-vdW": [9.3, 10.0, 10.4], "RPBE": [10.9, 11.2, 11.5], "range": [3.2, 2.6, 2.2], "range_without_RPBE": [1.6, 1.4, 1.1]}}, "from_the_gas": {"about": "Of an ideal gas that is trapped at every collision, and then either leaves or takes this step, on 15 sites a nm². It assumes a free way to where the path begins, which may be a ready hole in the layer, so the real chance may be orders of magnitude lower.", "collisions_per_site_and_s_at_10_Pa": [5500.0, 5000.0, 4600.0], "log10_chance_per_collision_if_the_way_in_is_free": {"rev-vdW-DF2": [0.0, 0.0, 0.0], "r²SCAN+rVV10": [0.0, 0.0, 0.0], "optB88-vdW": [0.0, 0.0, 0.0], "RPBE": [-1.3, -2.2, -2.9], "range": [1.3, 2.2, 2.9], "range_without_RPBE": [0.0, 0.0, 0.0]}}}, "in_rev-vdW-DF2": {"apart": {"MoOCl3*": "Mo to 4 Mo; Cl to 3 Mo; Cl to 2 Mo; O to 3 Mo", "Cl*": "Cl to 3 Mo"}, "along_the_path": {"before": {"eV_against_the_top_on_the_structures_mesh": -0.4, "parting_Mo1–Cl2_Å": 2.99, "bonded": "Mo to 4 Mo; Cl to 3 Mo; Cl to 2 Mo; O to 3 Mo"}, "top": {"eV_against_the_top_on_the_structures_mesh": 0.0, "parting_Mo1–Cl2_Å": 3.62, "bonded": "Mo to 4 Mo; Cl to 3 Mo; O to 2 Mo"}, "after": {"eV_against_the_top_on_the_structures_mesh": -0.05, "parting_Mo1–Cl2_Å": 4.0, "bonded": "Mo to 3 Mo; Cl to 3 Mo; O to 2 Mo"}}, "at_the_top": {"bonds_to_the_slab_Å": {"Mo1–Mo(s)": [2.56, 2.9, 2.96, 3.13], "Cl2–Mo(s)": [2.42, 2.56, 2.6], "O5–Mo(s)": [2.11, 2.16]}, "own_bonds_Å": {"Mo1–Cl3": 2.26, "Mo1–Cl4": 2.27, "Mo1–O5": 1.91}, "bader_charge_e": -1.02, "bader_charges_e": {"Mo1": 1.27, "Cl2": -0.45, "Cl3": -0.42, "Cl4": -0.4, "O5": -1.02}, "work_function_eV": {"the_layer_alone": 5.94, "with_it": 6.06}, "wavenumbers_cm-1": "50i 51 59 84 110 134 161 182 210 284 323 363 380 404 569", "to_the_nearest_spectators_Å": ["Cl2–O(l) 2.83", "Cl2–O(l) 2.87", "Cl2–O(l) 2.88"], "structure_Å": "Mo1 0.00 0.00 2.07; Cl2 -1.55 3.26 1.81; Cl3 -1.38 0.74 3.69; Cl4 0.35 -2.07 2.92; O5 1.69 0.59 1.40; Mo(s) -1.85 1.46 0.02; Mo(s) -1.02 -1.00 -0.06; Mo(s) 0.79 1.69 -0.16; Mo(s) 1.70 -0.85 -0.20; Mo(s) -2.84 4.15 -0.03; Mo(s) -0.10 4.24 -0.11; O(l) -4.29 3.23 1.10; O(l) 1.22 3.29 1.06; O(l) -2.51 5.87 1.05"}}, "doubts": ["Some of these results are doubtful; see the notes after them."], "notes_on_the_results": {"doubts": ["In rev-vdW-DF2 1 of 6 starts of MoOCl3* didn't stay as they were. The lowest of those became MoOCl2* + Cl*, 0.58 eV above the given state, which may be short-lived.", "On PET-MAD 14 of 56 starts of MoOCl3* broke up, so it may split where it reaches the slab, as most of those starts put it in a ready hole in the layer. Its state is only the lowest that stayed whole.", "In MoOCl3* one Mo–Cl bond is 2.95 Å, against another's 2.27, so that ligand has nearly left.", "In rev-vdW-DF2 1 of 5 starts of MoOCl3* on the clean face didn't stay as they were. The lowest of those became MoOCl2* + Cl*, 0.23 eV below the given state, which may be short-lived.", "On PET-MAD 60 of 64 starts of MoOCl3* on the clean face broke up, so it may split as it lands. Its state is only the lowest that stayed whole."]}, "run_times": ["a search for a fragment's layers with the learned potential PET-MAD (89 atoms): 1,288 s on 16 vCPUs (AMD EPYC).", "anneals by molecular dynamics, and relaxations with a learned potential, and not DFT (76 atoms): 125 s on one shared H100.", "relaxations with a learned potential, and not DFT (76 atoms): 2 s on one shared H100.", "rev-vdW-DF2 relaxation of a slab in our DFT code, 5 runs (76 atoms): 40 to 62 s each on 16 vCPUs (AMD EPYC).", "rev-vdW-DF2 single point on a slab in our DFT code, with a search for lower electronic states, 3 runs (76 to 81 atoms): 17 to 512 s each on 16 vCPUs (AMD EPYC).", "a search for a fragment's poses with the learned potential PET-MAD (69 atoms): 358 s on 16 vCPUs (AMD EPYC).", "a search for a step's saddles with the learned potential PET-MAD, 2 runs (69 to 81 atoms): 484 to 1,492 s each on 16 vCPUs (AMD EPYC, Intel Xeon).", "a search for a fragment's poses among spectators with the learned potential PET-MAD (81 atoms): 559 s on 16 vCPUs (AMD EPYC).", "rev-vdW-DF2 search for a saddle and its ends in our DFT code, with the learned potential PET-MAD choosing the steps (81 atoms): 696 s on 16 vCPUs (AMD EPYC).", "r²SCAN+rVV10 single point on a slab in our DFT code, with a search for lower electronic states, 2 runs (76 to 81 atoms): 117 to 333 s each on 16 vCPUs (AMD EPYC).", "optB88-vdW single point on a slab in our DFT code, with a search for lower electronic states, 2 runs (76 to 81 atoms): 35 to 58 s each on 16 vCPUs (AMD EPYC).", "RPBE single point on a slab in our DFT code, with a search for lower electronic states, 2 runs (76 to 81 atoms): 31 to 67 s each on 16 vCPUs (AMD EPYC, Intel Xeon).", "rev-vdW-DF2 force constants of an adsorbate by finite differences in our DFT code (81 atoms): 569 s on 16 vCPUs (Intel Xeon)."]}